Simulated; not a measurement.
{"formula": "Sr2Pd3Zn4Ga", "space_group": "P-4m2", "property": "electric field gradients and quadrupole couplings", "method": {"name": "r²SCAN", "program": "dft", "known_error": "In our tests on 74 crystals, 83 quadrupole couplings of various elements lay typically 10% from the measured ones, and within 25% four times in five, though small ones can be far off."}, "caution": "Some of these results are doubtful; see the notes after them.", "structure": {"cell": {"a": 4.366, "c": 10.434}, "sites": [["Sr", "2g", 0, 0.5, 0.2483], ["Pd", "1a", 0, 0, 0], ["Pd", "2g", 0, 0.5, 0.6255], ["Zn", "1c", 0.5, 0.5, 0.5], ["Zn", "1d", 0, 0, 0.5], ["Zn", "2g", 0, 0.5, 0.8705], ["Ga", "1b", 0.5, 0.5, 0]], "relaxed_in": "r²SCAN", "starting_structure": "a calculated one from the Alexandria database"}, "values": {"sites": null}, "ground_state": {"method": "r²SCAN", "program": "dft", "energy_above_hull_meV_per_atom": 60, "magnetic_order": "none"}, "notes_on_the_results": {"notes": ["The gradients are for atoms at rest. Vzz is the tensor's principal value of largest size, in 10²¹ V/m², and η its asymmetry. C_Q is the size of eQVzz/h, for ⁶⁹Ga, which has spin 3/2 and Q = +171 mb (Stone, IAEA, INDC(NDS)-0833, 2021). A site's number counts its element's sites in the structure's order. None is given as a value, since a gradient at Ga didn't settle.", "The gradient at Ga didn't settle, since its Vzz of about −0.78 changes by 0.37 on a coarser mesh of k-points.", "Vzz at other sites: Sr +1.71, Pd1 +6.26, Pd2 −4.89, Zn1 +1.80, Zn2 +1.91, Zn3 −1.78.", "At another element's site that isn't called unsure, a coarser mesh of k-points may change the gradient by up to a quarter, or by 0.04 × 10²¹ V/m² where it is small."]}, "run_times": {"this_property": ["r²SCAN single point with electric field gradients, 2 runs (10 atoms): 18 s (968 k-points) and 26 s (1,960 k-points) on 16 vCPUs (AMD EPYC)."]}}